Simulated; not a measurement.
{"formula": "La6RuAu2O", "space_group": "P2_1/c", "property": "Mössbauer parameters", "of": {"nucleus": "197Au"}, "method": {"name": "r²SCAN", "program": "dft", "known_error": "Those of linear gold(I) were 11 to 38% too small, and those of square-planar gold(III) up to 1.9 mm/s off, most of all where the measured one is near zero."}, "notes": ["Spin–orbit coupling is left out, which can move the gradients at and beside Au. In our tests it moved some heavy elements' by next to nothing, and Bi's in Bi₂Se₃ by over half.", "The line was fitted to shifts from −1.47 to +2.45 mm/s, so one outside that range may be further off."], "values": {"sites": {"Au": {"isomer_shift_mm_per_s": null, "quadrupole_splitting_mm_per_s": -1.79, "Vzz_1e21_V_per_m2": -15.5, "asymmetry": 0.74, "Vzz_axis": "at 80° to its shortest bond (to La)"}}}, "structure": {"cell": {"a": 6.982, "b": 7.571, "c": 12.487, "beta": 122.59}, "sites": [["La", "4e", 0.1327, 0.0275, 0.257], ["La", "4e", 0.2523, 0.683, 0.0612], ["La", "4e", 0.3781, 0.2019, 0.056], ["Ru", "2a", 0, 0, 0], ["Au", "4e", 0.3109, 0.0944, 0.7629], ["O", "2d", 0.5, 0, 0.5]], "relaxed_in": "r²SCAN", "starting_structure": "a calculated one from the Alexandria database"}, "ground_state": {"method": "r²SCAN", "program": "dft", "energy_above_hull_meV_per_atom": 76, "magnetic_order": "none"}, "notes_on_the_results": {"notes": ["The parameters are for atoms at rest. Velocities are for the γ ray of 77.3 keV. The splitting has the sign of eQVzz, for the ground level's tabulated quadrupole moment Q of +547 mb (Stone, IAEA, INDC(NDS)-0833, 2021).", "At Au the isomer shift comes out as +7.39 mm/s.", "By Löwdin's projections in the DFT code, Au's d orbitals hold 9.54 electrons, and dxy + dx²−y² − (dxz + dyz)/2 − dz² is 0.00, with z along the axis of Vzz. These counts move charge from anions to cations, so they compare only between sites with like neighbours, and to about 0.03 electron. A positive imbalance makes Vzz more positive, but uneven p orbitals, which aren't counted, often outweigh it.", "The isomer shift is against a source in Pt, from the density at the nucleus by a straight line that is fitted to the measured shifts of 12 sites. It misses those by nearly a fifth of their range, so the shift isn't given as a value."]}, "run_times": {"this_property": ["r²SCAN single point with electric field gradients (20 atoms, 350 k-points): 54 s on 16 vCPUs (Intel Xeon).", "r²SCAN single point with electric field gradients on a coarser k-mesh as a check (20 atoms, 168 k-points): 4.3 min on 4 vCPUs (Intel Xeon).", "r²SCAN single point (20 atoms, 168 k-points): 54 s on 16 vCPUs (Intel Xeon).", "Together these used 46 vCPU-minutes."]}}